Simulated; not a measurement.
{"formula": "Ca3SbO6", "space_group": "C2/m", "property": "relaxed structure and formation energy", "method": {"name": "r²SCAN", "program": "dft", "known_error": "On oxides and halides in our tests, it missed measured formation enthalpies by 0.07 eV per atom and volumes by 1% on average. Its competing phases and elements may have used any of our builds. Put on one zero, their energies agreed within 0.13 meV per atom in nine of ten, but about one magnetic run in fifty ended in another state."}, "notes": ["A learned potential took the relaxation's first steps, and DFT finished it. No distortion of lower symmetry was looked for, except any that an order of spins or orbitals brings, so the crystal may be unstable against one.", "The values with spin–orbit coupling rest on a further run, with no atom moved and the spins started along c. All the others leave it out.", "The hull is built from a list of measured and predicted phases of these elements, in the same method. Most of those were relaxed by a learned potential and then loosely by DFT, which in a few left the potential's cell as it was.", "The states at the Fermi level are averaged over about 0.1 eV.", "A label such as Ca1 counts that element's sites, in the structure's order.", "The formation energy is relative to fcc Ca, rhombohedral Sb and O₂ molecules.", "r²SCAN can give a metal moments that are too large, or that the real one lacks, and can choose the wrong order."], "structure": {"cell": {"a": 9.94, "b": 5.798, "c": 5.677, "beta": 123.47}, "sites": [["Ca", "2a", 0, 0, 0], ["Ca", "4i", 0.2466, 0, 0.7049], ["Sb", "2d", 0, 0.5, 0.5], ["O", "4i", 0.2771, 0, 0.1406], ["O", "8j", 0.0739, 0.2636, 0.3474]], "relaxed_in": "r²SCAN", "before_relaxation": {"source": "a calculated one from the Alexandria database", "space_group": "C2/m", "cell": {"a": 10.057, "b": 5.871, "c": 5.73, "beta": 123.63}, "sites": [["Ca", "2a", 0, 0, 0], ["Ca", "4i", 0.2475, 0, 0.7067], ["Sb", "2d", 0, 0.5, 0.5], ["O", "4i", 0.2776, 0, 0.1399], ["O", "8j", 0.0749, 0.2632, 0.3477]]}}, "values": {"formation_energy_eV_per_atom": -2.506, "energy_above_hull_meV_per_atom": 81, "cohesive_energy_eV_per_atom": 5.09, "band_gap_eV": 0.0, "states_at_fermi_level_per_eV_per_atom": 0.16, "unenhanced_sommerfeld_coefficient_mJ_per_K2_per_mol_of_atoms": 0.38, "density_g_per_cm3": 4.11, "volume_Å3_per_atom": 13.65, "magnetic_order": "ferromagnetic", "kind_of_order_is_decided_in_this_method": true, "net_moment_μB_per_formula_unit": 1.0, "formation_energy_with_spin_orbit_eV_per_atom": -2.502, "band_gap_with_spin_orbit_eV": 0.0, "states_at_fermi_level_with_spin_orbit_per_eV_per_atom": 0.16, "dimensions_of_bonding": 3, "is_polar": false, "nearest_neighbours_Å": {"Sb–O": 1.97, "Ca–O": 2.27}, "neighbours": {"Ca1": "6 O (4 at 2.27 and 2 at 2.41 Å) [CaO₆ octahedron, angles 84 to 96°]", "Ca2": "7 O (5 at 2.32 to 2.39 and 2 at 3.08 Å) [3 more O at 3.38 to 3.40 Å]", "Sb": "6 O (4 at 1.97 and 2 at 2.02 Å) [SbO₆ octahedron]", "O1": "1 Sb at 2.02 Å and 4 Ca (1 at 2.32, 1 at 2.41 and 2 at 3.08 Å)", "O2": "1 Sb at 1.97 Å and 3 Ca (1 at 2.27, 1 at 2.36 and 1 at 2.39 Å)"}, "shortest_distances_of_other_pairs_Å": {"Ca–Sb": 3.31, "Ca–Ca": 3.35}, "lowest_mixture_of_other_formulas": [{"formula": "Ca2Sb2O7", "space_group": "Imma", "share_of_atoms": 0.55, "formation_energy_eV_per_atom": -2.36, "structure_is_from": "the Materials Project"}, {"formula": "CaO", "space_group": "Fm-3m", "share_of_atoms": 0.3, "formation_energy_eV_per_atom": -3.219, "structure_is_from": "the Materials Project"}, {"formula": "CaO2", "space_group": "C2/c", "share_of_atoms": 0.15, "formation_energy_eV_per_atom": -2.161, "structure_is_from": "OQMD"}], "energy_above_that_mixture_meV_per_atom": 81}, "notes_on_the_results": {"notes": ["Through its 6 O, Ca1 shares edges with 6 Ca, and corners with 2 Ca (Ca–O–Ca 101°) and 6 Sb. Through its 7 O, Ca2 shares edges with 7 Ca and 3 Sb, and corners with 3 Ca and 1 Sb. Through its 6 O, Sb shares edges with 6 Ca, and corners with 8 Ca.", "Another structure of this formula, one from Alexandria in space group R-3, lies 26 meV per atom below the crystal. That structure has a formation energy of −2.532 eV per atom and 14.4 Å³ per atom, and is listed with 20 atoms in its primitive cell. On its own mesh of k-points, that structure's gap is zero in r²SCAN (a full calculation may find another magnetic order, and a gap that differs by about 1 eV).", "It has no gap, as the valence and conduction bands overlap, by at least 0.23 eV. The crystal's carriers and moments are those of holes in its anions' p bands. A functional without exact exchange spreads such holes too far, and so can a hybrid on the same symmetric structure. A real crystal would probably trap them, on single anions or in bonds between two, and not be a magnetic metal.", "With spin–orbit coupling it has no gap, as the valence and conduction bands, of both spins together, overlap by at least 0.23 eV. Without it there is none, as they overlap by at least 0.23 eV. The two overlaps come from different k-points, so a change in them needn't all be the coupling's."]}, "run_times": {"relaxation_and_ground_state": ["The learned potential PET-MAD, first guess at the structure, which DFT may not use (10 atoms): 13 s on 4 vCPUs (AMD EPYC).", "r²SCAN single point, 8 runs (10 atoms): from 7 s (5×5×5 k-mesh, light settings) to 30 s (144 k-points, spin-polarised, light settings) on 4 vCPUs, summing to 2.7 min.", "r²SCAN single point, 14 runs (spin-polarised): from 7 s (20 atoms, 72 k-points, light settings) to 53 s (20 atoms, 375 k-points) on 16 vCPUs, summing to 3.2 min.", "r²SCAN relaxation, 2 runs (spin-polarised): 13 s (10 atoms, 300 k-points, 5 steps) and 52 s (20 atoms, 375 k-points, 4 steps) on 16 vCPUs.", "r²SCAN single point (10 atoms, 5×5×5 k-mesh, spin-polarised, light settings): 1.8 min on 4 vCPUs (Intel Xeon).", "r²SCAN single point with band energies, 4 runs (10 atoms, 750 k-points, spin-polarised): from 16 s (bands at 19 k-points) to 59 s (bands at 418 k-points) on 16 vCPUs, summing to 2.3 min.", "r²SCAN single point with density of states (10 atoms, 5×5×5 k-mesh, 10×10×10 k-mesh for the density of states, spin-polarised): 15 s on 16 vCPUs (Intel Xeon).", "r²SCAN+SOC single point with density of states (10 atoms, 5×5×5 k-mesh, 10×10×10 k-mesh for the density of states): 60 s on 16 vCPUs (Intel Xeon).", "r²SCAN+SOC single point with band energies (10 atoms, 5×5×5 k-mesh, bands at 18 k-points): 14 s on 16 vCPUs (AMD EPYC).", "Together these used 2.5 vCPU-hours."]}}